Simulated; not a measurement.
{"series": "Guests put into the same voids of amorphous Ta₂N, in which only the guest changes", "guest": "P", "host": "amorphous Ta₂N", "what": "One extra P atom, put in turn into each cell's roomiest void and the roomiest that lies 4.5 Å or more from that, and the lowest way that was found out of the place in which it comes to rest. That can be the site of a host atom, which it has pushed away. These are single hops, often uphill or with neighbours moving too, and not a path across the film.", "method": "Plane-wave PAW DFT in our DFT code, in neutral cells at the host's own lattice, with a Gaussian smearing of 0.1 eV and no vibrational terms. r²SCAN relaxed the atoms to about 0.025 eV/Å, and ran climbing-image elastic bands to 0.06, at the one k-point (¼, ¼, ¼) and without the program's default test that a top has only one unstable direction. Its energies are single points with a search for lower electronic states, on a shifted 2×2×2 mesh, with a smooth cutoff centred on 510 eV, and are extrapolated to no smearing. PBEsol and RPBE have the same structures, scaled to the host's volume in that functional, with no relaxation or search of their own, so a very low barrier can come out negative. They start from r²SCAN's state, or for a foreign guest from V to Ni afresh, with a moment on it.", "search": "The learned potential PET-MAD-S 1.6 let the guest fall, up to six times, to any lower state that it found within 2 Å or behind a barrier under 0.3 eV. It then pulled it in up to 16 directions until it rested in a well 2 Å or more away, and relaxed up to six of those paths. r²SCAN ran up to four of the lowest. From r²SCAN's start, another learned potential then made bands to up to 32 points around the guest, and r²SCAN ran up to three of the lowest. Where r²SCAN met a lower start, both searches proposed again from there, for up to six rounds in all. r²SCAN's lowest band from the last start that moves the guest 1.8 Å or more is given, with any that ends in a well preferred.", "definitions": "The solution energy is the cell's with the guest, less the host's and that of an atom of the guest's element. Where the host relaxed to a lower state once the guest was taken out, that state is the reference (host_settled_by_eV). The barrier is the path's top over its start, and the top over the element is the sum of those two. Any settling of the glass along the path counts in its top and end. Where the guest's resting place includes the chief moves of a still lower state, which the same cell reached once a guest was taken out in another run, that one is the reference (host_settled_in_another_run_by_eV). An element's reference is its crystal, relaxed in each functional: black P, which swells by over 30% in RPBE. A rate is (kT/h) exp(−barrier/kT), with that prefactor assumed, for a guest that is already at the start. It ignores the hop back, and so is no rate of diffusion. Neighbours lie within 0.45 Å of the sum of the two covalent radii. Charges and volumes are Bader's, and are null where the program warned of unstable basins at or beside the guest, and for Be, whose charges proved erratic. Moments are Hirshfeld's, and in a host that is otherwise no magnet a small one on the cell alone may be an artefact. atoms_near lists those within 3.6 Å of the guest, by their x, y and z from it in Å. band is at the one k-point, and gives each image's distance of the guest from its start in Å, and its energy in eV. Of the other bands, an unfinished one was usually stopped as too high, so its top is no saddle, and one to no well ends under 0.05 eV below its top. band's_warnings are the program's own codes. estimated_change_at_a_relaxed_volume_eV comes from the pressures and the bulk modulus, and isn't included in any value.", "lab_check": "This missed its check. It rests on three loose measurements of Cu's activation energy, with a mark of 25% on average. The last probably includes the energy of solution, and our mean top over the element is 58% under it. We found no value that we could use for amorphous Ta–N, Ta–Si–N, Ti–Si–N, W–N or a carbide. In 32 scored cases in metallic glasses the same barrier was on average 53% off, and too low in all. So these single hops' barriers and rates shouldn't be taken for those of long-range diffusion. No solution energy was checked.", "known_errors": "Sites differ, so in nitrides and carbides a case's mean solution energy has a standard error of about 0.24 eV (34% of its typical size), and its mean barrier one of 0.23 eV (18%). In other hosts those are 0.16 eV (26%) and 0.18 eV (16%). A missed path leaves a barrier too high, and a missed site leaves a solution energy too high and usually its barrier too low. A settling of the glass that no run exposed counts as binding, and leaves a solution energy too low. The later rounds of the search lowered the first round's top by over 0.1 eV in 161 of 791 voids. In 5% of hops the motion across the top is chiefly the host's, so the barrier of the guest's own step may differ. In 15 cases, a search twice as hard from another seed moved 90 solution energies by a mean of 0.24 eV (31% of their mean size): 22 down and 14 up by over 0.1 eV, and at worst by 2.0. It moved 88 barriers by a mean of 0.29 eV (22% of their mean size): 22 down and 24 up by over 0.1 eV, and at worst by 2.5. It moved those 15 cases' mean barriers by a mean of 0.16 eV (12% of their mean size). Going from the one k-point to the mesh moved 1309 barriers of voids and vacancies by a mean of 0.05 eV (5% of their mean size), and a 3×3×3 mesh then moved 16 voids' barriers by a mean of 0.02 eV (1% of their mean size). VASP's r²SCAN, on the same structures, differed from 23 barriers by a mean of 0.005 eV (0.5% of their mean size). The test of a top's order left 13 voids' barriers unchanged, 12 of them in metallic glasses. Three more, in trial cells of nitrides, gave no comparison, as the repeat found a lower start. No larger cell was tried.", "the_host": {"cells": "3 periodic cells with no surface, chosen from four or five for a low energy and no strong Bragg peak, though so small a cell can be partly ordered or demixed. Learned potentials quenched them from the melt (NEP89, under 1 GPa, at about 600 K/ps; PET-MAD-S 1.6 at about 3000 K/ps), with springs to keep hot anions from pairing. The learned PET-MAD-S 1.6 annealed each briefly and kept whichever of 460 or more local disturbances, swaps of unlike atoms among them, lowered it, and r²SCAN relaxed it to about zero stress. Such a glass can still settle further, and a deposited film can be more porous, less pure or crystalline.", "atoms_in_a_cell": {"N": 36, "Ta": 72}, "in_r²SCAN_without_spin": {"density_g_cm3": 14.87, "one_cell's_rough_bulk_modulus_GPa": 240, "states_at_the_Fermi_level_per_eV_and_atom": 0.42, "mean_Bader_charges_e": {"N": -1.76, "Ta": 0.88}}}, "over_the_voids": {"solution_energy_eV": {"count": 6, "mean": {"r²SCAN": -1.88, "PBEsol": -2.08, "RPBE": -1.64}, "r²SCAN's_range": [-2.43, -0.97], "r²SCAN's_standard_error": 0.21, "methods'_agreement_beyond_0.05_eV": {"on_each_member's_sign": {"agree": 6, "disagree": 0}, "on_each_pair's_order": {"agree": 14, "disagree": 1}}}, "barrier_eV": {"count": 6, "mean": {"r²SCAN": 2.08, "PBEsol": 2.07, "RPBE": 1.93}, "r²SCAN's_range": [0.81, 3.36], "r²SCAN's_standard_error": 0.4, "methods'_agreement_beyond_0.05_eV": {"on_each_member's_sign": {"agree": 6, "disagree": 0}, "on_each_pair's_order": {"agree": 15, "disagree": 0}}}, "top_over_the_element_eV": {"count": 6, "mean": {"r²SCAN": 0.2, "PBEsol": -0.01, "RPBE": 0.29}, "r²SCAN's_range": [1.39], "r²SCAN's_standard_error": 0.3, "methods'_agreement_beyond_0.05_eV": {"on_each_member's_sign": {"agree": 4, "disagree": 0, "too_close_to_tell": 2}, "on_each_pair's_order": {"agree": 14, "disagree": 1}}}}, "voids": [{"cell": 1, "doubts": ["Some of these results are doubtful; see the notes after them."], "solution_energy_eV": {"r²SCAN": -2.21, "PBEsol": -2.4, "RPBE": -1.92}, "barrier_eV": {"r²SCAN": 2.26, "PBEsol": 2.43, "RPBE": 2.17}, "top_over_the_element_eV": {"r²SCAN": 0.05, "PBEsol": 0.04, "RPBE": 0.24}, "end_over_start_eV": {"r²SCAN": 2.11, "PBEsol": 2.36, "RPBE": 1.99}, "log10_of_the_hop's_rate_per_s": {"100 °C": {"r²SCAN": -17.7, "PBEsol": -20.0, "RPBE": -16.4, "spread": 3.6}, "400 °C": {"r²SCAN": -3.8, "PBEsol": -5.1, "RPBE": -3.1, "spread": 2.0}}, "host_settled_by_eV": {"r²SCAN": 0.36}, "in_r²SCAN": {"start's_distance_from_the_void_Å": 0.7, "at_the_start": {"neighbours": {"Ta": {"count": 8, "shortest_Å": 2.53, "mean_Å": 2.69}}, "charge_e": -1.4, "volume_Å³": 18.4, "moment_μB": 0.0, "atoms_near": "Ta 0.53 2.25 1.02; Ta 1.63 -1.84 -0.70; Ta -1.43 -2.14 0.00; Ta -0.88 -0.22 2.43; Ta 2.14 -0.03 1.51; Ta -0.54 -0.90 -2.46; N 1.53 -0.38 -2.34; Ta 1.02 1.68 -2.08; N -2.60 -0.67 1.21; N 0.85 1.07 2.79; Ta -2.43 1.64 1.04; N -1.13 1.20 -2.69; N -1.38 2.96 -0.03; N 0.38 -3.31 0.31; Ta 0.82 -2.53 2.17; N 1.48 3.06 -0.61"}, "host_atoms_displaced_over_1_Å_at_the_start": {"N": 1, "Ta": 1}, "rise_in_the_cell's_pressure_on_insertion_GPa": 0.72, "estimated_change_at_a_relaxed_volume_eV": {"solution_energy": -0.02, "barrier": -0.07}, "at_the_top": {"neighbours": {"Ta": {"count": 6, "shortest_Å": 2.42, "mean_Å": 2.61}}, "charge_e": -1.32, "volume_Å³": 20.0, "moment_μB": 0.0, "atoms_near": "Ta -0.02 -2.10 1.21; Ta 2.24 -0.78 -0.56; Ta -1.34 2.03 -0.43; Ta -2.16 -1.20 -0.78; Ta 1.68 1.60 1.35; Ta 0.16 -2.23 -2.05; N -1.23 -0.86 -2.64; N -0.13 2.90 1.21; N 2.23 -2.10 1.00; N -2.97 0.84 -1.08; Ta 0.64 -0.34 3.38; Ta -1.02 1.88 2.76"}, "moving_most_across_the_top": "the guest", "at_the_end": {"neighbours": {"Ta": {"count": 6, "shortest_Å": 2.37, "mean_Å": 2.56}}, "charge_e": -1.41, "volume_Å³": 19.2, "moment_μB": 0.0}, "jump_Å": 2.9, "neighbours_left_behind": 5, "other_atoms_that_moved_over_1_Å": ["N 2.4", "Ta 1.0"], "band": [[0.0, 0.0], [0.1, 0.93], [0.6, 1.52], [1.3, 1.71], [1.6, 1.78], [1.6, 2.01], [1.7, 1.36], [1.9, 1.6], [2.4, 2.1], [2.6, 2.0], [2.9, 1.93]], "other_bands'_tops_eV": ["2.10", "2.85 (unfinished)", "2.98 (unfinished)", "3.08 (unfinished)", "3.10 (unfinished)"], "moved_with_spin": false, "rise_in_the_cell's_pressure_from_start_to_top_GPa": 1.07}, "notes_on_the_results": {"doubts": ["The host settled by 0.4 eV around this guest, so its cell is no longer quite the one that other guests met."]}}, {"cell": 1, "solution_energy_eV": {"r²SCAN": -2.43, "PBEsol": -2.68, "RPBE": -2.05}, "barrier_eV": {"r²SCAN": 2.2, "PBEsol": 2.18, "RPBE": 2.01}, "top_over_the_element_eV": {"r²SCAN": -0.24, "PBEsol": -0.51, "RPBE": -0.04}, "end_over_start_eV": {"r²SCAN": 0.51, "PBEsol": 0.63, "RPBE": 0.44}, "log10_of_the_hop's_rate_per_s": {"100 °C": {"r²SCAN": -16.8, "PBEsol": -16.5, "RPBE": -14.3, "spread": 2.5}, "400 °C": {"r²SCAN": -3.3, "PBEsol": -3.1, "RPBE": -1.9, "spread": 1.4}}, "in_r²SCAN": {"start's_distance_from_the_void_Å": 2.3, "at_the_start": {"neighbours": {"Ta": {"count": 8, "shortest_Å": 2.53, "mean_Å": 2.64}}, "charge_e": -1.66, "volume_Å³": 19.1, "moment_μB": 0.0, "atoms_near": "Ta -1.64 0.30 1.91; Ta -0.38 0.99 -2.30; Ta 1.53 -1.42 1.50; Ta -1.46 -2.12 0.43; Ta 1.34 1.41 1.77; Ta 0.38 -1.98 -1.77; Ta -0.89 2.60 0.39; Ta 2.75 0.10 -0.51; N 1.81 1.24 -2.27; Ta 1.74 2.75 -0.85; N -2.58 0.85 -2.26; N 2.49 -1.71 -1.84; N -3.16 -1.04 1.24"}, "host_atoms_displaced_over_1_Å_at_the_start": {"N": 3}, "rise_in_the_cell's_pressure_on_insertion_GPa": 0.66, "estimated_change_at_a_relaxed_volume_eV": {"solution_energy": -0.01, "barrier": 0.0}, "at_the_top": {"neighbours": {"Ta": {"count": 8, "shortest_Å": 2.34, "mean_Å": 2.68}}, "charge_e": -1.55, "volume_Å³": 18.2, "moment_μB": 0.0}, "moving_most_across_the_top": "the guest", "at_the_end": {"neighbours": {"Ta": {"count": 8, "shortest_Å": 2.41, "mean_Å": 2.53}}, "charge_e": -1.79, "volume_Å³": 16.6, "moment_μB": 0.0}, "jump_Å": 3.86, "neighbours_left_behind": 6, "other_atoms_that_moved_over_1_Å": ["N 1.8", "Ta 1.3"], "band": [[0.0, 0.0], [0.1, 0.13], [0.0, 0.87], [0.1, 0.34], [0.1, 0.19], [0.6, 0.81], [1.2, 1.96], [1.7, 1.75], [2.6, 2.17], [3.4, 1.35], [3.9, 0.46]], "other_bands'_tops_eV": ["2.24", "5.27 (unfinished)", "5.40 (unfinished)", "5.13 (unfinished)"], "moved_with_spin": false, "rise_in_the_cell's_pressure_from_start_to_top_GPa": 0.15}}, {"cell": 2, "solution_energy_eV": {"r²SCAN": -2.05, "PBEsol": -2.14, "RPBE": -1.81}, "barrier_eV": {"r²SCAN": 2.76, "PBEsol": 2.64, "RPBE": 2.5}, "top_over_the_element_eV": {"r²SCAN": 0.71, "PBEsol": 0.5, "RPBE": 0.69}, "end_over_start_eV": {"r²SCAN": 1.39, "PBEsol": 1.19, "RPBE": 1.26}, "log10_of_the_hop's_rate_per_s": {"100 °C": {"r²SCAN": -24.3, "PBEsol": -22.8, "RPBE": -20.9, "spread": 3.4}, "400 °C": {"r²SCAN": -7.5, "PBEsol": -6.6, "RPBE": -5.6, "spread": 1.9}}, "in_r²SCAN": {"start's_distance_from_the_void_Å": 0.2, "at_the_start": {"neighbours": {"Ta": {"count": 7, "shortest_Å": 2.45, "mean_Å": 2.51}}, "charge_e": -1.65, "volume_Å³": 17.3, "moment_μB": 0.0, "atoms_near": "Ta -2.01 -0.57 1.29; Ta 2.25 0.99 -0.23; Ta 0.82 -0.62 2.27; Ta -1.29 -1.31 -1.70; Ta -1.65 1.79 -0.73; Ta 1.78 -1.79 -0.31; Ta 0.05 2.09 1.52; N -0.99 0.65 -2.58; N 2.11 1.15 1.94; N -1.96 -2.40 0.22; Ta 1.20 0.06 -3.03; N 1.29 3.05 0.20; N 1.79 1.83 -2.18"}, "host_atoms_displaced_over_1_Å_at_the_start": {}, "rise_in_the_cell's_pressure_on_insertion_GPa": 1.6, "estimated_change_at_a_relaxed_volume_eV": {"solution_energy": -0.05, "barrier": -0.1}, "at_the_top": {"neighbours": {"Ta": {"count": 6, "shortest_Å": 2.29, "mean_Å": 2.6}}, "charge_e": -1.4, "volume_Å³": 19.1, "moment_μB": 0.0}, "moving_most_across_the_top": "the guest", "at_the_end": {"neighbours": {"Ta": {"count": 8, "shortest_Å": 2.4, "mean_Å": 2.67}}, "charge_e": -1.42, "volume_Å³": 17.8, "moment_μB": 0.0}, "jump_Å": 2.84, "neighbours_left_behind": 4, "other_atoms_that_moved_over_1_Å": ["Ta 1.7"], "band": [[0.0, 0.0], [0.2, 1.19], [0.1, 1.34], [0.3, 1.69], [1.2, 2.64], [1.9, 2.04], [2.4, 1.52], [2.8, 1.26]], "other_bands'_tops_eV": ["2.74", "2.79", "2.93", "3.63 (unfinished)"], "moved_with_spin": false, "rise_in_the_cell's_pressure_from_start_to_top_GPa": 1.17}}, {"cell": 2, "took_the_site_of_a_host_atom": "N", "solution_energy_eV": {"r²SCAN": -0.97, "PBEsol": -1.33, "RPBE": -0.89}, "barrier_eV": {"r²SCAN": 0.81, "PBEsol": 0.66, "RPBE": 0.81}, "top_over_the_element_eV": {"r²SCAN": -0.16, "PBEsol": -0.66, "RPBE": -0.08}, "end_over_start_eV": {"r²SCAN": 0.59, "PBEsol": 0.47, "RPBE": 0.75}, "log10_of_the_hop's_rate_per_s": {"100 °C": {"r²SCAN": 1.9, "PBEsol": 3.9, "RPBE": 1.9, "spread": 2.0}, "400 °C": {"r²SCAN": 7.1, "PBEsol": 8.2, "RPBE": 7.1, "spread": 1.1}}, "host_settled_by_eV": {"r²SCAN": 0.27}, "in_r²SCAN": {"start's_distance_from_the_void_Å": 1.8, "at_the_start": {"neighbours": {"Ta": {"count": 7, "shortest_Å": 2.44, "mean_Å": 2.71}}, "charge_e": -1.26, "volume_Å³": 18.8, "moment_μB": 0.0, "atoms_near": "Ta -0.36 -0.07 -2.41; Ta 1.11 -0.31 2.23; Ta 1.77 1.64 -0.95; Ta -0.90 2.32 0.87; Ta -1.03 -2.27 1.21; N -1.06 -0.53 2.58; N -2.56 -1.30 0.15; N 0.01 1.92 -2.16; N 2.56 1.11 0.97; Ta 2.89 -0.70 -0.01; Ta -2.63 0.30 1.50; N -0.23 -3.04 -0.70; N 2.20 -2.07 -1.35; N 0.95 3.32 0.38"}, "host_atoms_displaced_over_1_Å_at_the_start": {"N": 2}, "rise_in_the_cell's_pressure_on_insertion_GPa": 1.11, "estimated_change_at_a_relaxed_volume_eV": {"solution_energy": -0.08, "barrier": 0.04}, "at_the_top": {"neighbours": {"Ta": {"count": 6, "shortest_Å": 2.43, "mean_Å": 2.63}}, "charge_e": -1.32, "volume_Å³": 19.3, "moment_μB": 0.0, "atoms_near": "Ta -0.09 -0.16 -2.43; Ta -0.70 2.34 0.80; Ta -0.62 -2.25 1.16; Ta 1.40 -0.30 2.20; N -0.71 -0.54 2.53; Ta 2.00 1.58 -1.00; Ta -2.36 0.25 1.55; N 0.28 1.85 -2.20; N 2.79 1.05 0.91; N 0.05 -3.05 -0.81; Ta 3.17 -0.76 -0.07; N -2.58 -2.16 0.41; N 1.19 3.28 0.29; N 2.46 -2.10 -1.42; Ta -3.29 -0.39 -1.32; Ta -1.83 -2.62 -1.61"}, "moving_most_across_the_top": "N, 3.4 Å from the guest", "at_the_end": {"neighbours": {"Ta": {"count": 8, "shortest_Å": 2.46, "mean_Å": 2.68}}, "charge_e": -1.48, "volume_Å³": 18.3, "moment_μB": 0.0}, "jump_Å": 2.1, "neighbours_left_behind": 3, "other_atoms_that_moved_over_1_Å": ["N 1.7", "Ta 1.1"], "band": [[0.0, 0.0], [0.2, 0.41], [0.3, 0.91], [0.6, 0.68], [1.1, 0.6], [1.4, 0.57], [1.6, 0.51], [1.6, 0.43], [1.8, 0.53], [2.1, 0.54], [2.1, 0.6]], "band's_warnings": ["neb_end_point"], "other_bands'_tops_eV": ["2.31", "2.36", "2.36", "1.35 (unfinished)"], "moved_with_spin": false, "rise_in_the_cell's_pressure_from_start_to_top_GPa": -0.53}}, {"cell": 3, "solution_energy_eV": {"r²SCAN": -1.97, "PBEsol": -2.24, "RPBE": -1.74}, "barrier_eV": {"r²SCAN": 3.36, "PBEsol": 3.55, "RPBE": 3.11}, "top_over_the_element_eV": {"r²SCAN": 1.39, "PBEsol": 1.31, "RPBE": 1.37}, "end_over_start_eV": {"r²SCAN": 3.0, "PBEsol": 3.29, "RPBE": 2.66}, "log10_of_the_hop's_rate_per_s": {"100 °C": {"r²SCAN": -32.5, "PBEsol": -35.1, "RPBE": -29.1, "spread": 6.0}, "400 °C": {"r²SCAN": -12.0, "PBEsol": -13.4, "RPBE": -10.1, "spread": 3.3}}, "in_r²SCAN": {"start's_distance_from_the_void_Å": 0.7, "at_the_start": {"neighbours": {"Ta": {"count": 6, "shortest_Å": 2.44, "mean_Å": 2.59}}, "charge_e": -1.41, "volume_Å³": 18.7, "moment_μB": 0.0, "atoms_near": "Ta -0.74 1.75 1.52; Ta 0.03 -2.40 -0.60; Ta -1.29 0.04 -2.13; Ta -1.70 -1.26 1.44; Ta 1.83 -0.08 -2.08; Ta 0.41 2.39 -1.39; N 2.21 1.59 -0.71; N 2.21 -0.95 1.58; N -2.48 0.68 1.92; N -0.93 3.20 0.13; Ta 3.25 0.52 0.66; N 0.29 1.12 -3.16; N 1.76 -2.27 -1.82; Ta 0.90 -2.49 2.15; Ta 1.11 0.02 3.26; N 1.10 2.28 2.39"}, "host_atoms_displaced_over_1_Å_at_the_start": {}, "rise_in_the_cell's_pressure_on_insertion_GPa": 1.08, "estimated_change_at_a_relaxed_volume_eV": {"solution_energy": -0.03, "barrier": -0.14}, "at_the_top": {"neighbours": {"Ta": {"count": 6, "shortest_Å": 2.25, "mean_Å": 2.46}}, "charge_e": -1.35, "volume_Å³": 17.1, "moment_μB": 0.0, "atoms_near": "Ta -1.58 -1.08 -1.17; Ta 1.83 0.67 1.15; Ta 1.32 -1.98 -0.26; Ta -0.42 2.25 -0.85; Ta -1.73 0.99 1.55; N -2.23 1.21 -0.45; N 2.65 -0.45 -0.84; N -0.78 -2.68 0.35; Ta -1.08 -1.58 2.20; N 1.47 2.86 -0.02; Ta 0.44 2.88 1.98"}, "moving_most_across_the_top": "the guest", "at_the_end": {"neighbours": {"Ta": {"count": 6, "shortest_Å": 2.3, "mean_Å": 2.46}}, "charge_e": -1.37, "volume_Å³": 17.7, "moment_μB": 0.0}, "jump_Å": 2.55, "neighbours_left_behind": 4, "other_atoms_that_moved_over_1_Å": [], "band": [[0.0, 0.0], [0.8, 0.57], [1.6, 2.18], [2.5, 3.33], [2.7, 3.08], [2.6, 2.96], [2.5, 2.9]], "other_bands'_tops_eV": ["3.33", "3.33", "3.63", "3.68 (unfinished)", "3.90 (unfinished)"], "moved_with_spin": false, "rise_in_the_cell's_pressure_from_start_to_top_GPa": 1.79}}, {"cell": 3, "doubts": ["Some of these results are doubtful; see the notes after them."], "solution_energy_eV": {"PBEsol": -1.7, "RPBE": -1.46}, "barrier_eV": {"r²SCAN": 1.09, "PBEsol": 0.93, "RPBE": 0.98}, "top_over_the_element_eV": {"PBEsol": -0.77, "RPBE": -0.48}, "end_over_start_eV": {"r²SCAN": 0.77, "PBEsol": 0.45, "RPBE": 0.82}, "log10_of_the_hop's_rate_per_s": {"100 °C": {"r²SCAN": -1.9, "PBEsol": 0.3, "RPBE": -0.3, "spread": 2.2}, "400 °C": {"r²SCAN": 5.0, "PBEsol": 6.2, "RPBE": 5.8, "spread": 1.2}}, "host_settled_in_another_run_by_eV": {"r²SCAN": 1.21}, "in_r²SCAN": {"start's_distance_from_the_void_Å": 4.1, "at_the_start": {"neighbours": {"Ta": {"count": 7, "shortest_Å": 2.41, "mean_Å": 2.53}}, "charge_e": -1.54, "volume_Å³": 17.5, "moment_μB": 0.0, "atoms_near": "Ta 1.77 -0.63 1.51; Ta -0.68 1.82 -1.45; Ta -2.19 -0.59 -0.95; Ta -0.38 -2.39 0.63; Ta 2.19 1.22 -0.75; Ta 0.69 -1.48 -2.07; Ta 0.35 1.83 1.91; N 0.60 2.82 -0.02; N 2.75 -0.88 -0.36; N -0.01 -1.54 2.51; N 1.95 0.11 -2.65; N -2.72 -1.76 0.74; N 1.06 -3.20 -0.92; Ta -2.09 -0.97 2.69; N -1.12 0.83 3.29; N 1.74 0.71 3.05"}, "host_atoms_displaced_over_1_Å_at_the_start": {"N": 3}, "rise_in_the_cell's_pressure_on_insertion_GPa": 1.54, "estimated_change_at_a_relaxed_volume_eV": {"solution_energy": -0.05, "barrier": 0.01}, "at_the_top": {"neighbours": {"Ta": {"count": 7, "shortest_Å": 2.4, "mean_Å": 2.52}}, "charge_e": -1.56, "volume_Å³": 17.4, "moment_μB": 0.0, "atoms_near": "Ta -0.63 1.78 -1.49; Ta 1.87 -0.68 1.35; Ta -2.13 -0.66 -1.00; Ta -0.32 -2.43 0.55; Ta 0.95 -1.42 -1.89; Ta 0.37 1.75 1.89; Ta 2.26 1.36 -0.77; N 0.69 2.78 -0.05; N 0.08 -1.60 2.44; N 2.77 -0.89 -0.76; N -2.68 -1.84 0.68; Ta -2.01 -1.05 2.62; N -1.06 0.74 3.24; N 1.82 0.62 2.95"}, "moving_most_across_the_top": "N, 3.7 Å from the guest", "at_the_end": {"neighbours": {"Ta": {"count": 6, "shortest_Å": 2.48, "mean_Å": 2.72}}, "charge_e": -1.26, "volume_Å³": 20.5, "moment_μB": 0.0}, "jump_Å": 2.33, "neighbours_left_behind": 4, "other_atoms_that_moved_over_1_Å": ["Ta 1.8", "N 1.7"], "band": [[0.0, 0.0], [0.1, 0.2], [0.1, 1.13], [0.1, 0.37], [0.1, 0.28], [0.6, 0.37], [1.1, 0.86], [1.3, 1.0], [1.7, 0.86], [2.3, 0.71]], "band's_warnings": ["neb_end_point"], "other_bands'_tops_eV": ["1.76 (unfinished)", "1.81 (unfinished)", "2.23 (unfinished)"], "moved_with_spin": false, "rise_in_the_cell's_pressure_from_start_to_top_GPa": -0.12}, "notes_on_the_results": {"doubts": ["The motion across the top is chiefly that of other atoms, so the barrier of the hopping atom's own step may differ."]}}], "run_times": ["a search for paths on the learned potential PET-MAD-S 1.6 (109 atoms): 2,614 s on 16 vCPUs (Intel Xeon).", "r²SCAN relaxations and elastic bands in our DFT code, for a guest in a void, 15 runs (109 atoms): 698 to 6,775 s each on 16 vCPUs (AMD EPYC, AMD EPYC 9755, Intel Xeon, Intel Xeon 6975P-C, Intel Xeon Platinum 8259CL).", "searches for saddles and their ends with a learned potential, and not DFT, 8 runs (109 atoms): 19 to 135 s each on one shared H100.", "a search for paths on the learned potential PET-MAD-S 1.6, 4 runs (109 atoms): 1,461 to 2,051 s each on 4 vCPUs (AMD EPYC).", "r²SCAN relaxations and elastic bands in our DFT code, for a guest in a void, 3 runs (109 atoms): 60 to 115 s each on one H100.", "searches for lower electronic states, and single points in r²SCAN, PBEsol and RPBE, in our DFT code, 5 runs (108 to 109 atoms): 56 to 178 s each on one H100.", "searches for lower electronic states, and single points in r²SCAN, PBEsol and RPBE, in our DFT code, 5 runs (108 to 109 atoms): 2,060 to 11,110 s each on 16 vCPUs (AMD EPYC, AMD EPYC 9755, Intel Xeon).", "r²SCAN relaxation of an element's crystal in our DFT code (4 atoms): 27 s on 8 vCPUs (AMD EPYC).", "PBEsol relaxation of an element's crystal in our DFT code (4 atoms): 21 s on 8 vCPUs (AMD EPYC).", "RPBE relaxation of an element's crystal in our DFT code (4 atoms): 36 s on 8 vCPUs (AMD EPYC).", "searches for lower electronic states, and single points in r²SCAN, PBEsol and RPBE, in our DFT code, 2 runs (108 atoms): 59 to 64 s each on one H200."]}